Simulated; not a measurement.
{"formula": "KTiO(AsO4)", "space_group": "Pna2_1", "property": "the electronic and static permittivities, Born charges and optical vibrations at Γ", "method": {"name": "the dielectric response, starting from the crystal as relaxed in r²SCANh", "program": "our DFT code", "run_in": "r²SCANh", "as_run": ["Our DFT code calculated the response to a field and the vibrations at Γ by perturbation theory in r²SCANh, for the relaxed crystal. The force constants come from a coarser k-mesh than usual, and are corrected by the change that r²SCAN shows between the two."], "by_quantity": ["birefringence: r²SCANh, of the electrons alone, at long wavelengths; in size", "refractive index: r²SCANh, of the electrons alone, at long wavelengths"], "in_general": "Perturbation theory gives the electronic permittivity and, except in most magnets, the Born charges. Where it can't take the ground state's functional, another stands in. Harmonic vibrations give the ions' part. Against measurements, r²SCAN's electronic permittivity was typically 5% off (HSE06's 2%), at worst 31% high or 66% low, and the top frequency 3%. Across 120 crystals, r²SCAN's static permittivity was typically 4% off below 20, and 21% above. Our DFT code gives the electrons' response and force constants. A repeat uses VASP. Our own scripts take slopes where runs give only forces or Berry phases, impose symmetry and sum rules, find the modes, and apply Gonze and Lee's formulas."}, "notes": ["Our DFT code calculated the response to a field and the vibrations at Γ by perturbation theory in r²SCANh, for the relaxed crystal. The force constants come from a coarser k-mesh than usual, and are corrected by the change that r²SCAN shows between the two."], "values": {"electronic_permittivity": 3.3, "static_permittivity": 17.0, "refractive_index": 1.816, "birefringence": 0.099, "lowest_optical_vibration_at_Γ_in_cm⁻¹": 44, "highest_vibration_at_Γ_without_the_longitudinal_shift_in_cm⁻¹": 961, "highest_vibration_at_Γ_with_the_longitudinal_shift_in_cm⁻¹": 964}, "structure": {"cell": {"a": 13.107, "b": 6.568, "c": 10.753}, "sites": [["K", "4a", 0.1088, 0.2003, 0], ["K", "4a", 0.1253, 0.7787, 0.2555], ["Ti", "4a", 0.1273, 0.5063, 0.56], ["Ti", "4a", 0.2459, 0.7673, 0.8116], ["As", "4a", 0.0019, 0.3319, 0.3039], ["As", "4a", 0.1811, 0.0085, 0.5526], ["O", "4a", 0.0067, 0.536, 0.6701], ["O", "4a", 0.0127, 0.4995, 0.4188], ["O", "4a", 0.099, 0.8241, 0.8256], ["O", "4a", 0.106, 0.1836, 0.2858], ["O", "4a", 0.1064, 0.2087, 0.5822], ["O", "4a", 0.1079, 0.8076, 0.5177], ["O", "4a", 0.2177, 0.5612, 0.6753], ["O", "4a", 0.2196, 0.456, 0.4254], ["O", "4a", 0.2392, 0.5411, 0.9306], ["O", "4a", 0.2411, 0.4669, 0.1743]], "relaxed_in": "r²SCANh", "starting_structure": "a measured one from the Crystallography Open Database"}, "notes_on_the_results": {"notes": ["Electronic permittivity ε∞, with the ions held: 3.17 along a, 3.20 along b and 3.53 along c, with a mean of 3.30. Well below the gap and above the vibrations, the mean gives a refractive index of 1.816, and the birefringence is 0.099.", "Born charges in e, as means over directions, with their range over an element's sites: K +1.22 to +1.23, Ti +5.51 to +5.80, As +3.84 to +3.88, O −2.72 to −1.94.", "Static permittivity, with the ions free and the cell held: 12.5 along a, 14.1 along b and 24.4 along c, with a mean of 17.0. Of the 13.7 that the ions add to the mean, 1.20 comes from the vibration at 175 cm⁻¹ (kinetic energy 50% O, 32% Ti and 14% As) and 1.16 from that at 225 cm⁻¹ (63% O, 22% Ti and 13% As). The lowest vibration that adds 0.1 or more is at 44 cm⁻¹ (51% O, 22% As and 22% Ti), and adds 0.15. The polar vibrations' mean frequency, weighted by what each adds and taken over inverse squares, is 152 cm⁻¹.", "Optical vibrations at Γ, without the longitudinal shift, run from 44 to 961 cm⁻¹, and number 189. The lowest one's kinetic energy is 51% O, 22% As and 22% Ti, and the highest one's 85% O and 12% As. With the field that a long polar wave brings, the highest frequency in any direction is 964 cm⁻¹."]}, "run_times": {"this_calculation": ["Our DFT code, r²SCANh DFPT Γ-point phonons with their ground state (64 atoms, 4 k-points): 5.4 h on 32 vCPUs (Intel Xeon).", "Our DFT code, r²SCAN DFPT Γ-point phonons with their ground state, 2 runs (64 atoms): 3.7 min (4 k-points) and 21 min (12 k-points) on 16 vCPUs.", "Our DFT code, r²SCANh single point (64 atoms, 4 k-points): 56 s on 16 vCPUs (AMD EPYC).", "Our DFT code, r²SCANh DFPT permittivity and Born charges with their ground state (64 atoms, 4 k-points): 32 min on 32 vCPUs (Intel Xeon).", "Together these used 198 vCPU-hours."]}}